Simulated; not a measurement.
{"material": "amorphous Sn₄₁Al₃₀Ga₂₉ oxide", "family": "amorphous oxide semiconductors", "design": {"base": "Sn", "second": "Al", "second_percent": 30, "third": "Ga", "third_percent": 29, "fourth": null, "fourth_percent": 0}, "nominal_atomic_percent": {"Al": 11.09, "Ga": 10.72, "O": 63.03, "Sn": 15.16}, "method": "One cell of this glass, which learned potentials quenched from the melt and DFT then relaxed. One cell's values scatter about the glass's. Springs kept the hot anions from pairing. So fast a quench leaves more disorder than a real glass has, and the composition may really crystallise or unmix. VASP then calculated the cells in r²SCAN+rVV10 at one k-point, without spin. A cell counts as relaxed if no force is over 0.15 eV/Å. A learned potential proposes how the ions follow a strain or a field, and directions in which it slides are pinned. That can leave one cell's modulus a fifth too high. The moduli are Voigt's averages, an upper bound. Neighbours are counted within 1.32 times the cation's usual distance to its three nearest anions, and their means are over the cations. The mean bond length averages each kind of bond's median. The formation energy is from the elements' crystals and molecules, whose runs had their own cutoff and k-meshes, with no correction. The electrons' responses are plain r²SCAN's. The spectrum is of independent electrons on a finer mesh, with the empty bands raised by HSE06's shift. Tauc's line is fitted where α is 30,000 to 200,000 per cm, and no gap is given where it ends well below the cells' lowest transitions. The index is at 633 nm, from ε∞ in a finite field, with that spectrum's dispersion.", "check_against_measurements": {"summary": "Against measurements on dense films and bulk glasses of oxides and oxynitrides, this method's mean error, and its root-mean-square error in a change, were: density 1% low and 5% (45 cases); Young's modulus 18% low and 21% (29 cases); index 1% high and 3% (34 cases); dielectric constant κ 3% low and 37% (76 cases); Tauc gap 13% low and 23% (31 cases, and 1 with no value). Over amorphous materials of all sorts, they were 1% high and 2% for 50 bond lengths, and 1% high and 13% for 53 coordination numbers. No formation energy or thermal conductivity was compared.", "properties": {"density": {"bar": "met", "least_change_taken_as_resolved": "12%"}, "Young's modulus": {"bar": "missed, with an error in a change of 21% (23% among films), against a bar of 11% and 64% for predicting no change", "least_change_taken_as_resolved": "26%"}, "refractive index": {"bar": "missed, with an error in a change of 4.1% among films, against a bar of 3.5% and 19% for predicting no change", "least_change_taken_as_resolved": "7%"}, "dielectric constant κ": {"bar": "missed, with an error in a change of 37% (45% among films), against a bar of 15% and 90% for predicting no change", "least_change_taken_as_resolved": "57%"}, "mean bond length": {"bar": "missed, with an error in a change of 2.7% among films, against a bar of 2% and 22% for predicting no change", "least_change_taken_as_resolved": "4%"}, "mean coordination number": {"bar": "missed, with an error in a change of 13% (15% among films), against a bar of 10% and 69% for predicting no change", "least_change_taken_as_resolved": "17%"}}}, "atoms_in_the_cell": {"Al": 11, "Ga": 11, "O": 63, "Sn": 15}, "density_g_per_cm3": 5.508, "youngs_modulus_gpa": 144.918, "mean_coordination": 5.189, "mean_bond_length_angstrom": 1.96, "formation_energy_ev_per_atom": -2.217, "bulk_modulus_gpa": 114.791, "shear_modulus_gpa": 56.187, "failures": [], "structure_from_the_learned_potential": {"cubic_cell_side_angstrom": 10.551, "positions_angstrom": {"Al": [[10.067, 5.036, 1.157], [5.685, 8.763, 1.89], [0.946, 7.119, 9.604], [7.446, 6.808, 0.47], [1.832, 2.071, 8.431], [6.628, 6.063, 3.906], [8.902, 7.043, 8.213], [5.308, 5.271, 9.299], [8.245, 9.83, 0.991], [7.385, 2.289, 2.663], [6.047, 5.334, 6.545]], "Ga": [[5.483, 0.289, 4.507], [2.479, 4.635, 10.467], [7.071, 2.776, 5.831], [4.963, 2.706, 7.85], [4.853, 5.826, 1.905], [5.302, 2.083, 0.25], [3.199, 6.451, 7.558], [9.184, 5.001, 4.883], [0.805, 5.085, 7.046], [9.523, 7.495, 2.835], [0.503, 2.992, 3.359]], "O": [[8.41, 6.328, 3.869], [5.913, 6.732, 5.383], [0.902, 7.443, 2.734], [8.574, 2.801, 7.001], [9.534, 9.215, 1.967], [0.968, 5.764, 0.208], [0.36, 5.597, 5.282], [7.368, 4.654, 5.451], [9.745, 3.922, 10.286], [0.313, 9.008, 6.913], [0.406, 4.778, 2.697], [5.888, 5.937, 0.296], [0.782, 0.885, 7.595], [2.016, 2.619, 2.3], [8.019, 6.249, 9.467], [5.127, 3.774, 6.272], [8.97, 6.434, 1.343], [2.651, 7.173, 5.506], [7.848, 2.266, 9.572], [6.91, 1.798, 4.303], [5.633, 10.126, 2.87], [1.378, 6.525, 8.046], [9.483, 5.479, 7.525], [6.093, 7.193, 2.596], [1.979, 8.362, 10.209], [10.38, 1.462, 2.383], [9.844, 8.581, 4.346], [1.69, 10.12, 1.867], [3.028, 4.418, 4.009], [4.298, 8.808, 0.718], [3.277, 2.122, 7.368], [10.01, 8.035, 9.24], [2.68, 4.794, 6.743], [7.076, 8.559, 0.761], [3.362, 6.872, 2.558], [9.686, 0.531, 4.989], [3.535, 5.643, 9.35], [8.005, 7.905, 6.99], [8.606, 3.415, 1.968], [8.556, 10.195, 9.861], [1.375, 2.441, 5.026], [1.844, 10.079, 4.457], [8.767, 0.096, 7.458], [5.128, 6.467, 7.682], [0.618, 3.318, 7.628], [7.859, 0.889, 1.579], [4.968, 3.398, 9.531], [6.935, 9.713, 5.412], [5.584, 4.788, 3.261], [4.369, 9.65, 5.655], [3.912, 1.459, 1.257], [2.646, 0.469, 9.48], [3.709, 4.48, 1.271], [9.558, 3.231, 4.588], [6.214, 1.557, 7.155], [5.933, 2.767, 1.801], [5.535, 0.583, 9.808], [3.277, 8.511, 7.793], [2.003, 2.932, 9.989], [6.639, 4.597, 8.123], [4.218, 1.901, 4.368], [5.868, 9.286, 8.306], [0.175, 0.95, 10.265]], "Sn": [[4.032, 3.039, 2.681], [2.286, 9.067, 6.041], [1.864, 6.062, 3.92], [10.332, 10.043, 8.702], [2.414, 8.309, 1.568], [9.234, 2.071, 0.581], [0.186, 10.25, 3.375], [3.166, 3.191, 5.615], [8.51, 4.062, 8.651], [8.914, 9.38, 5.877], [10.298, 2.056, 6.195], [4.051, 9.594, 9.375], [5.803, 8.411, 6.487], [7.152, 0.461, 8.603], [1.985, 1.278, 0.779]]}}, "structure_relaxed_by_dft": {"cubic_cell_side_angstrom": 10.511, "positions_angstrom": {"Al": [[9.944, 4.918, 1.214], [5.658, 8.697, 1.841], [0.839, 7.059, 9.618], [7.456, 6.77, 0.412], [1.818, 2.02, 8.434], [6.633, 6.019, 3.901], [8.866, 6.974, 8.091], [5.237, 5.267, 9.244], [8.192, 9.808, 1.007], [7.428, 2.349, 2.653], [5.963, 5.316, 6.504]], "Ga": [[5.47, 0.298, 4.455], [2.436, 4.64, 10.453], [7.006, 2.774, 5.803], [4.923, 2.666, 7.832], [4.863, 5.821, 1.882], [5.359, 2.111, 0.243], [3.137, 6.467, 7.545], [9.145, 5.033, 5.053], [0.825, 5.02, 7.024], [9.493, 7.444, 2.832], [0.504, 3.006, 3.368]], "O": [[8.405, 6.303, 3.906], [5.846, 6.709, 5.336], [0.913, 7.429, 2.732], [8.5, 2.753, 7.003], [9.493, 9.175, 1.949], [0.903, 5.719, 0.255], [0.422, 5.582, 5.27], [7.287, 4.649, 5.422], [9.722, 3.873, 10.193], [0.301, 8.927, 6.887], [0.443, 4.775, 2.701], [5.896, 5.925, 0.252], [0.805, 0.833, 7.547], [2.054, 2.618, 2.333], [8.091, 6.126, 9.402], [5.095, 3.727, 6.239], [8.915, 6.382, 1.348], [2.652, 7.157, 5.529], [7.739, 2.279, 9.568], [6.906, 1.807, 4.259], [5.62, 10.062, 2.821], [1.29, 6.468, 8.06], [9.366, 5.411, 7.306], [6.112, 7.159, 2.578], [1.807, 8.371, 10.182], [10.365, 1.474, 2.353], [9.829, 8.544, 4.332], [1.722, 10.095, 1.877], [3.047, 4.407, 4.027], [4.267, 8.731, 0.661], [3.245, 2.069, 7.34], [9.877, 7.98, 9.187], [2.697, 4.748, 6.779], [7.052, 8.519, 0.696], [3.378, 6.881, 2.556], [9.639, 0.534, 4.952], [3.487, 5.699, 9.359], [7.942, 7.858, 6.92], [8.677, 3.458, 1.921], [8.56, 10.241, 9.862], [1.358, 2.429, 5.028], [1.838, 10.069, 4.446], [8.761, 0.065, 7.44], [5.079, 6.455, 7.65], [0.59, 3.269, 7.629], [7.856, 0.921, 1.598], [4.903, 3.412, 9.493], [6.91, 9.697, 5.366], [5.566, 4.764, 3.255], [4.342, 9.626, 5.633], [3.962, 1.483, 1.261], [2.673, 0.483, 9.459], [3.699, 4.489, 1.276], [9.506, 3.256, 4.615], [6.171, 1.517, 7.113], [5.988, 2.828, 1.777], [5.534, 0.587, 9.764], [3.213, 8.505, 7.807], [2.002, 2.926, 9.966], [6.573, 4.592, 8.08], [4.225, 1.881, 4.354], [5.869, 9.242, 8.252], [0.241, 0.949, 10.19]], "Sn": [[4.075, 3.058, 2.684], [2.264, 9.06, 6.032], [1.887, 6.045, 3.906], [10.335, 9.957, 8.684], [2.382, 8.269, 1.536], [9.228, 2.025, 0.522], [0.192, 10.215, 3.345], [3.147, 3.154, 5.603], [8.438, 4.052, 8.613], [8.879, 9.345, 5.837], [10.235, 2.03, 6.184], [4.085, 9.593, 9.316], [5.778, 8.383, 6.429], [7.145, 0.461, 8.555], [2.029, 1.295, 0.812]]}}, "run_times": ["melt and quench on the learned potential PET-MAD-S 1.6 (with VASP's single points, to correct its pressure), 6 runs (100 to 103 atoms): 2,256 to 6,152 s each on 16 vCPUs (AMD EPYC, Intel Xeon).", "r²SCAN+rVV10 relaxation in VASP, 6 runs (100 to 103 atoms): 622 to 1,260 s each on 16 vCPUs (AMD EPYC, Intel Xeon).", "r²SCAN response to a field in VASP, 4 runs (100 to 103 atoms): 1,522 to 3,591 s each on 16 vCPUs (AMD EPYC, Intel Xeon).", "r²SCAN+rVV10 force constants in VASP, 4 runs (100 to 103 atoms): 1,262 to 1,665 s each on 16 vCPUs (AMD EPYC, Intel Xeon).", "r²SCAN+rVV10 elastic constants in VASP, 6 runs (100 to 103 atoms): 1,824 to 3,226 s each on 16 vCPUs (AMD EPYC, Intel Xeon).", "HSE06 levels in VASP, 4 runs (100 to 103 atoms): 186 to 293 s each on 16 vCPUs (AMD EPYC, Intel Xeon).", "r²SCAN optical spectrum in VASP, 4 runs (100 to 103 atoms): 1,367 to 2,329 s each on 16 vCPUs (AMD EPYC, Intel Xeon)."]}